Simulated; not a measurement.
{"property": "nucleation of a metal on a surface: a small cluster, flat against heaped", "metal": "Zn", "atoms": 6, "substrate": "monolayer 1T-SnS₂", "series": ["Zn clusters on monolayer 1T-SnS₂, by the number of atoms", "Clusters of 6 atoms on monolayer 1T-SnS₂, by the metal", "Clusters of 6 Zn atoms, by the substrate"], "slab": "It's one free-standing layer. Its cell has 48 atoms.", "method": "Plane-wave PAW DFT, with a dipole correction, a 2×2 k-mesh and 0.03 eV of Gaussian smearing, from which the energies are extrapolated to none. r²SCAN+rVV10 (cutoff 450 eV) chose the structures. PBEsol (420 eV) and rev-vdW-DF2 (420 eV) relaxed those again wherever they give a value, with no wider search. Each of these has its own lattice constant. HSE06+D3(BJ) (420 eV) gives single points on r²SCAN+rVV10's structures. In the DFT code each final energy had a search for lower electronic states with collinear spins, which doesn't try every magnetic order. There is no spin–orbit, zero-point or thermal term, and no vibrations were calculated. The free atom is in each method's lowest state, which needn't be the real atom's.", "search": "The learned potentials PET-MAD-S v1.6.0 and PET-OMat-S v1.0.0 (with D3) and a third one relaxed 490 random, grown and altered starts, and any that split or came within 4.3 Å of its periodic image was dropped. r²SCAN+rVV10 at 450 eV on a 1×1 k-mesh shifted off Γ began to relax 20 of their low structures, and went on with 7, of which 3 had the full settings. A potential also chose some of the relaxations' steps, but every structure here ends on DFT's own forces (at most 0.06 eV/Å, or 0.08 in the other relaxed methods).", "definitions": "A cluster is heaped if an atom sits on top of others, or stands over 1.2 Å above one and clearly further from the slab, so an upright one counts. Any other is called flat, and can be tilted, puckered or even three-dimensional. Either may be a saddle. One under which a bond of the slab has parted counts apart, as reacted. Reactions, alloying and defects weren't searched for. But for their difference, the energies are of the lower of flat and heaped, and a positive binding is a gain.", "known_errors": "This method missed our own marks against measurements. In r²SCAN+rVV10, dimers' binding on metals had a median error of 47% (0.09 eV; always guessing the measured median gives 34%), too strong in 6 of 14, with the right sign in 10 of 11 changes over 0.1 eV. Lone atoms' binding, nearly all on metals, had a median error of 26% (0.53 eV; always guessing the measured median gives 15%), too strong in 21 of 26, with the right sign in 48 of 62 changes over 0.1 eV. Whether the flat cluster of six is the lower gave the observed wetting in 50 of 59 pairs, and wrongly said 'wets' in 9 and 'does not wet' in 0, while guessing that metals alone are wetted gets 50. No nitride, silica or passivated face was among these. A search of twice the effort from another seed, on 25 random pairs of this sort, ended over 0.1 eV lower for 8 of 129 structures and as much higher for 1 (by at most 1.2 eV, or 11% of that one's binding against free atoms). It found 6 forms that the first hadn't, and missed 3. With a denser mesh (and a metal one layer thicker) or a wider sheet, the binding per atom of 12 clusters of four against free atoms moved by at most 0.09 eV (2%). Heaped less flat moved by at most 0.11 eV (10% of its mean size), but for one case whose new search missed the lowest heap, by 2.0 eV.", "doubts": ["Some of these results are doubtful; see the notes after them."], "note": "Its flat form's atoms differ in height by 1.2 Å, so that form isn't a level layer.", "energies_eV": {"heaped less flat, for the whole cluster (positive if flat is lower)": {"r²SCAN+rVV10": 0.02, "PBEsol": -0.08, "rev-vdW-DF2": -0.01, "HSE06+D3(BJ)": 0.19}, "binding per atom, against lone adatoms": {"r²SCAN+rVV10": 0.49, "PBEsol": 0.28, "rev-vdW-DF2": 0.26, "HSE06+D3(BJ)": 0.56}, "binding of the last atom, against a lone adatom": {"r²SCAN+rVV10": 1.01, "PBEsol": 0.67, "rev-vdW-DF2": 0.67}, "energy per atom over the bulk metal": {"r²SCAN+rVV10": 0.75, "PBEsol": 0.6, "rev-vdW-DF2": 0.45}, "binding per atom, against free atoms": {"r²SCAN+rVV10": 0.93, "PBEsol": 0.98, "rev-vdW-DF2": 0.65, "HSE06+D3(BJ)": 0.82}, "binding against two clusters, of 4 and 2 atoms": {"r²SCAN+rVV10": 0.48, "PBEsol": 0.59, "rev-vdW-DF2": 0.08, "HSE06+D3(BJ)": -0.02}, "binding against two clusters, of 3 and 3 atoms": {"r²SCAN+rVV10": 0.61, "PBEsol": 0.51, "rev-vdW-DF2": 0.23}}, "agreement_on_the_sign": {"heaped less flat, for the whole cluster (positive if flat is lower)": "the methods disagree", "binding per atom, against lone adatoms": "all 4 methods agree"}, "structures_in_r²SCAN+rVV10": {"surface_cell_ang": [[14.62, 0.0], [7.31, 12.66]], "flat": {"shape": "three-dimensional", "raised_atoms": 0, "distances_between_neighbours_ang": [2.35, 2.37, 2.46, 2.53, 2.55, 2.57, 2.6], "each_atom's_nearest_in_the_slab_ang": ["S 2.59", "S 2.49, S 2.51", "S 3.29", "S 2.42, S 2.52", "S 2.34, S 2.59", "S 2.39, S 2.46"], "heights_over_the_clean_slab's_highest_atom_but_H_ang": [2.35, 1.63, 2.58, 1.52, 1.43, 1.4], "largest_move_of_a_slab_atom_but_H_ang": 0.47, "bader_charge_e": 2.22, "atoms'_Hirshfeld_moments_muB": [0.0, 0.0, 0.0, 0.0, 0.0, 0.0], "moment_of_the_cell_muB": 0.5, "work_function_eV": 4.49, "binding_within_the_cluster_lifted_off_and_frozen_eV": 1.01, "binding_of_that_frozen_cluster_to_the_slab_eV": 4.6, "distance_to_its_periodic_image_ang": 9.3, "atoms_from_its_middle_ang": ["Zn 1.03 -0.62 0.53", "Zn 3.02 -1.69 -0.19", "Zn -1.07 0.63 0.76", "Zn 0.97 1.79 -0.30", "Zn -2.89 1.58 -0.39", "Zn -1.05 -1.69 -0.42"], "nearest_slab_atoms_ang": ["S -4.53 2.63 -1.69", "S -0.88 -3.67 -1.75", "S 2.69 2.59 -1.79", "S -2.69 -0.54 -1.85", "S 4.58 -0.58 -1.77", "S 2.81 -3.64 -1.76", "S -0.82 2.59 -1.88", "S 0.98 -0.50 -2.05", "Sn -2.68 1.57 -3.69", "Sn 2.81 -1.61 -3.52", "Sn -0.89 -1.60 -3.76", "Sn 0.94 1.58 -3.66"]}, "heaped": {"shape": "three-dimensional", "raised_atoms": 1, "distances_between_neighbours_ang": [2.36, 2.37, 2.48, 2.51, 2.54, 2.58, 2.62], "each_atom's_nearest_in_the_slab_ang": ["S 3.33", "S 2.38, S 2.68, S 2.68", "S 2.39, S 2.50, S 2.68", "S 2.36, S 2.66, S 2.70", "S 2.84", "S 2.44, S 2.45, S 2.76"], "heights_over_the_clean_slab's_highest_atom_but_H_ang": [2.7, 1.54, 1.47, 1.52, 2.7, 1.48], "largest_move_of_a_slab_atom_but_H_ang": 0.25, "bader_charge_e": 2.18, "atoms'_Hirshfeld_moments_muB": [0.0, 0.0, 0.0, 0.0, 0.0, 0.0], "moment_of_the_cell_muB": 0.0, "work_function_eV": 4.35, "binding_within_the_cluster_lifted_off_and_frozen_eV": 1.09, "binding_of_that_frozen_cluster_to_the_slab_eV": 4.5, "distance_to_its_periodic_image_ang": 9.5, "atoms_from_its_middle_ang": ["Zn -1.06 -0.68 0.80", "Zn 1.06 -1.59 -0.36", "Zn -0.96 1.63 -0.43", "Zn -2.87 -1.63 -0.38", "Zn 1.01 0.67 0.80", "Zn 2.81 1.61 -0.42"], "nearest_slab_atoms_ang": ["S -4.48 -2.62 -1.79", "S 2.65 -2.57 -1.84", "S -0.91 3.57 -1.83", "S 4.48 0.55 -1.85", "S 2.72 3.60 -1.84", "S -2.67 0.54 -1.89", "S 0.87 0.49 -2.03", "S -0.88 -2.59 -1.93"]}}, "states_in_HSE06+D3(BJ)": {"flat": {"moment_of_the_cell_muB": 0.5, "work_function_eV": 4.32}, "heaped": {"moment_of_the_cell_muB": 0.0, "work_function_eV": 4.18}, "clean slab": {"band_edges_from_the_vacuum_on_a_3x3_mesh_through_Gamma_eV": [-7.41, -4.94]}, "D3's_part_of_heaped_less_flat_which_can_jump_with_coordination_eV": -0.02}, "lone_adatom": {"binding_against_the_free_atom_eV": {"r²SCAN+rVV10": 0.44, "PBEsol": 0.7, "rev-vdW-DF2": 0.39, "HSE06+D3(BJ)": 0.26}, "in_r²SCAN+rVV10": {"each_atom's_nearest_in_the_slab_ang": ["S 2.36, S 2.36, S 2.36"], "heights_over_the_clean_slab's_highest_atom_but_H_ang": [1.12], "largest_move_of_a_slab_atom_but_H_ang": 0.08, "bader_charge_e": 0.72, "atoms'_Hirshfeld_moments_muB": [0.0], "moment_of_the_cell_muB": 0.0, "highest_filled_and_lowest_empty_level_on_the_mesh_from_the_vacuum_eV": [-5.13, -4.86]}}, "free_atom's_unpaired_electrons": {"r²SCAN+rVV10": 0.0, "PBEsol": 0.0, "rev-vdW-DF2": 0.0, "HSE06+D3(BJ)": 0.0}, "bulk_metal_cohesive_energy_eV": {"r²SCAN+rVV10": 1.69, "PBEsol": 1.58, "rev-vdW-DF2": 1.1}, "clean_slab_in_r²SCAN+rVV10": {"band_edges_from_the_vacuum_on_a_3x3_mesh_through_Gamma_eV": [-7.12, -5.16]}, "other_runs": "Those of the lone adatom, the clean slab and the other references are in this pair's record of two atoms, and each smaller cluster's in its own.", "notes_on_the_results": {"doubts": ["With 1 and 5 Zn a reacted structure lies lower in r²SCAN+rVV10, so the intact ones that the energies use are only metastable."]}, "run_times": ["relaxations with a learned potential, and not DFT, 5 runs (54 atoms): 2 to 30 s each on one shared H100.", "search for a cluster's structures on the learned potential PET-MAD-S v1.6.0 (54 atoms): 315 s on 8 vCPUs (AMD EPYC).", "search for a cluster's structures on the learned potential PET-OMat-S v1.0.0 (54 atoms): 171 s on 8 vCPUs (Intel Xeon).", "r²SCAN+rVV10 points of a first look at a cluster, in the DFT code, 9 runs (54 atoms): 10 to 17 s each on one H100.", "r²SCAN+rVV10 points of a first look at a cluster (first steps chosen on PET-MAD-S v1.6.0, corrected to them), in the DFT code, 7 runs (54 atoms): 18 to 26 s each on one H100.", "r²SCAN+rVV10 points of a first look at a cluster (first steps chosen on PET-OMat-S v1.0.0, corrected to them), in the DFT code, 4 runs (54 atoms): 16 to 17 s each on one H100.", "r²SCAN+rVV10 points that relax a cluster (first steps chosen on PET-MAD-S v1.6.0, corrected to them), in the DFT code (54 atoms): 16 s on one H100.", "r²SCAN+rVV10 points that relax a cluster, in the DFT code, 4 runs (54 atoms): 11 to 19 s each on one H100.", "r²SCAN+rVV10 points that relax a cluster (first steps chosen on PET-OMat-S v1.0.0, corrected to them), in the DFT code, 2 runs (54 atoms): 15 to 17 s each on one H100.", "r²SCAN+rVV10 points that relax a cluster, with the search for lower states (first steps chosen on PET-MAD-S v1.6.0, corrected to them), in the DFT code (54 atoms): 30 s on one H100.", "r²SCAN+rVV10 points that relax a cluster, with the search for lower states, in the DFT code (54 atoms): 25 s on one H100.", "r²SCAN+rVV10 points that relax a cluster, with the search for lower states (first steps chosen on PET-OMat-S v1.0.0, corrected to them), in the DFT code (54 atoms): 29 s on one H100.", "PBEsol points that relax a cluster, with the search for lower states (first steps chosen on PET-MAD-S v1.6.0, corrected to them), in the DFT code (54 atoms): 21 s on one H100.", "rev-vdW-DF2 points that relax a cluster, with the search for lower states (first steps chosen on PET-MAD-S v1.6.0, corrected to them), in the DFT code (54 atoms): 26 s on one H100.", "HSE06+D3(BJ) single point of a cluster on its slab, with the search for lower states, in the DFT code, 2 runs (54 atoms): 35 to 52 s each on one H100.", "r²SCAN+rVV10 single points of a cluster lifted off its slab, with the search for lower states, in the DFT code, 2 runs (6 atoms): 9 to 16 s each on one H100.", "PBEsol points that relax a cluster, with the search for lower states, in the DFT code (54 atoms): 14 s on one H100.", "rev-vdW-DF2 points that relax a cluster, with the search for lower states, in the DFT code (54 atoms): 17 s on one H100."]}